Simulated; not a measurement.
{"material": "amorphous Fe₇₈Co₁₂Zr₁₀", "nominal_atomic_percent": {"Co": 12.0, "Fe": 78.0, "Zr": 10.0}, "how_its_cells_were_made": "The learned potential PET-OMat-S 1.0 cooled 4 melts of about 100 atoms (starting temperature 1600 to 2000 K) at 12 to 46 K/ps, with its pressure corrected to DFT's, to 45% of their starting temperature, and then to 300 K in a few ps. VASP, in r²SCAN at one k-point, with collinear spin from a ferromagnetic start, then relaxed each glass's atoms and volume at 0 K. So fast a quench leaves more disorder than a real glass has, and the composition may really crystallise or unmix.", "cell": "Number 3 of 4. One cell's values scatter about the glass's.", "atoms_in_the_cell": {"Co": 12, "Fe": 78, "Zr": 10}, "structure": {"method": "A learned potential's quench, relaxed in r²SCAN by VASP.", "cubic_cell_side_angstrom": 10.893, "positions_angstrom": {"Co": [[10.4, 2.94, 3.26], [5.91, 3.73, 3.19], [1.58, 2.47, 9.2], [7.81, 5.24, 1.73], [5.53, 1.5, 2.33], [8.0, 6.87, 8.47], [9.28, 3.26, 1.02], [2.39, 0.39, 4.52], [8.4, 9.4, 1.91], [2.18, 6.47, 3.79], [1.08, 3.54, 0.8], [4.56, 7.67, 3.02]], "Fe": [[1.34, 1.08, 6.92], [3.98, 5.05, 3.47], [3.78, 1.56, 5.91], [0.02, 0.85, 4.62], [8.65, 4.41, 3.77], [1.04, 10.54, 1.04], [4.26, 2.96, 9.52], [10.56, 1.57, 0.03], [5.41, 8.63, 5.5], [4.57, 5.32, 10.26], [0.97, 10.03, 3.33], [2.87, 8.69, 4.58], [4.96, 4.15, 5.62], [6.56, 3.45, 0.42], [9.79, 0.57, 2.32], [4.0, 5.47, 7.76], [5.38, 5.59, 1.63], [9.68, 0.02, 6.63], [3.07, 7.28, 9.52], [8.46, 2.63, 9.75], [7.28, 0.19, 3.1], [7.39, 3.69, 5.68], [1.5, 2.68, 5.05], [4.03, 6.6, 5.4], [8.61, 1.46, 4.62], [8.79, 5.1, 10.22], [2.69, 8.81, 2.02], [6.81, 8.86, 3.67], [4.8, 10.62, 4.2], [2.62, 4.66, 5.5], [5.35, 10.87, 6.85], [9.38, 9.71, 4.26], [8.93, 7.24, 3.49], [7.29, 10.5, 5.58], [6.12, 1.79, 4.83], [6.83, 6.22, 10.67], [8.83, 0.25, 9.12], [3.07, 3.21, 7.42], [4.76, 0.84, 0.2], [8.41, 5.84, 6.2], [9.11, 4.0, 7.74], [10.63, 8.55, 1.91], [6.09, 6.54, 6.76], [5.51, 9.86, 1.67], [0.79, 9.63, 5.89], [4.73, 9.58, 9.1], [3.39, 0.77, 8.57], [10.31, 1.88, 8.27], [2.11, 9.31, 8.44], [0.79, 0.05, 9.41], [2.3, 4.73, 9.52], [6.77, 9.06, 7.7], [3.07, 9.9, 10.72], [0.97, 8.5, 10.55], [10.07, 2.68, 5.97], [6.96, 7.53, 1.74], [10.11, 7.75, 6.11], [3.35, 0.32, 2.17], [10.69, 3.9, 9.76], [3.71, 2.46, 3.76], [2.34, 1.39, 0.08], [4.12, 8.08, 7.36], [3.15, 10.12, 6.47], [1.37, 1.7, 2.51], [10.18, 6.03, 8.04], [0.39, 7.8, 4.13], [4.8, 7.78, 0.42], [7.77, 2.53, 2.58], [0.8, 3.97, 7.4], [7.92, 1.77, 7.13], [5.57, 7.2, 8.99], [0.44, 6.22, 10.13], [9.78, 10.01, 0.08], [5.42, 2.49, 7.25], [7.87, 8.13, 5.75], [9.22, 7.38, 0.19], [7.86, 0.9, 0.65], [1.72, 4.16, 3.11]], "Zr": [[7.19, 9.12, 10.38], [3.77, 3.31, 1.25], [2.59, 6.24, 1.19], [10.78, 5.2, 5.06], [1.66, 6.96, 6.99], [6.5, 6.13, 4.15], [9.95, 8.77, 8.5], [6.3, 1.06, 9.19], [10.49, 5.58, 1.83], [6.58, 4.44, 8.5]]}}, "density": {"method": "The volume that VASP's r²SCAN gave after the learned potential's quench.", "known_error": "Against 31 measured amorphous metals it was 3% high on average, and its root-mean-square error in a change was 9%.", "g_per_cm3": 7.68}}